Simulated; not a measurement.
{"formula": "Ti2ZnGe3", "space_group": "Amm2", "property": "optical response and colour of a metal", "method": {"name": "r²SCAN", "program": "dft", "known_error": "In our tests on 21 metals, its reflectance near 633 nm missed the measured one by 4 percentage points in the median, but by 19 to 28 in copper, TiN and AuAl₂, and in an earlier test by 38 in VN."}, "notes": ["The spectrum is that of independent particles, without local fields or spin–orbit coupling. The free electrons' damping isn't calculated, but taken as 0.1 eV. The transitions between bands are smeared by 0.1 eV, and their lifetimes, which would smooth peaks and dips, are left out.", "A reflectance is a flat surface's at normal incidence, and the colour is that of its mirror reflection in daylight. They and ε are means over polarisations. The film is free-standing and has that mean ε, and the sunlight is AM1.5G. The sphere is far smaller than the wavelength, and a value for a range is a mean over photon energy.", "The lowest plasmon is taken as the first energy at which ε₁ rises through zero with an ε₂ under 2, or under 5 if that zero is sharp. The strongest peak of energy loss can lie far higher. Over 8 eV ε₁ often grazes zero, so the plasmon can be many eV wide, and another zero could have counted. Its energy hasn't been tested against measurement."], "values": {"unscreened_plasma_energy_of_free_electrons_eV": 4.03, "least_unscreened_plasma_energy_over_polarisations_eV": 3.2, "polarisation_of_plasmon_and_onset": "along b", "lowest_plasmon_eV": 17.77, "interband_onset_eV": null, "reflectance_percent": {"450 nm": 50, "550 nm": 53, "633 nm": 53, "650 nm": 53}, "permittivity_at_633_nm": {"ε1": 7.8, "ε2": 24}, "interband_ε2": {"0.5 eV": 54, "0.75 eV": 30, "1 eV": 25, "1.25 eV": 24, "1.5 eV": 24, "2 eV": 24, "3 eV": 19, "5 eV": 14}, "colour_CIELAB": {"L*": 78, "a*": -1, "b*": 3, "C*": 3}, "sunlight_absorbed_by_an_opaque_piece_percent": 45, "daylight_through_a_10_nm_film_percent": 19, "width_of_hyperbolic_range_eV": 0.0, "absorption_of_a_small_sphere_in_water_um2_per_um3": {"400 to 700 nm": 10, "700 to 1350 nm": 4.8}, "mean_interband_ε2_from_800_to_2500_nm": 29}, "structure": {"cell": {"a": 3.666, "b": 3.675, "c": 13.96}, "sites": [["Ti", "2a", 0, 0, 0], ["Ti", "2b", 0.5, 0, 0.1909], ["Zn", "2a", 0, 0, 0.3437], ["Ge", "2a", 0, 0, 0.6655], ["Ge", "2b", 0.5, 0, 0.5282], ["Ge", "2b", 0.5, 0, 0.8493]], "relaxed_in": "r²SCAN", "starting_structure": "a calculated one, made by putting other elements into a structure from the Materials Project or the Crystallography Open Database and relaxing it with the learned potential PET-OMat"}, "ground_state": {"method": "r²SCAN", "program": "dft", "energy_above_hull_meV_per_atom": 46, "magnetic_order": "none"}, "notes_on_the_results": {"notes": ["The free electrons' plasma energy is 4.03 eV (4.2 along a, 4.5 along b and 3.2 along c). The plasmon is given for light polarised along b, where the crystal conducts best. That polarisation's ε₁ first rises through zero at 1.03 eV, but with an ε₂ of 23 that is too damped to count as a plasmon. The lowest zero that is sharp, or has little loss, is the plasmon at 17.77 eV.", "For light polarised along b, the ε₂ of the transitions between bands is already over 1 at 0.3 eV, the lowest energy that is looked at, so no onset is given. A clear window, in which it stays under 1 just above the plasmon, is looked for only where the plasmon lies under 5 eV.", "At 633 nm, by axis, ε is 8.6 + 19i along a, 13 + 23i along b and 2.3 + 32i along c. Depending on the polarisation, it reflects 48% along a, 51% along b and 60% along c, a contrast of 11 points by the unrounded values.", "The absorption of a small sphere of it in water has no strong, clear peak between 0.5 and 5 eV, but rises to 37 μm² per μm³ by 5 eV. The sphere's plasmon needs ε₁ near −3.5 and a small ε₂.", "From 3.27 eV to 4.62 eV, ε₁ is negative for one polarisation and positive for another, and that is the widest of several such stretches. But to count as hyperbolic it has to be larger in size than ε₂ in both, and no such range is 0.05 eV wide. Within that stretch it comes nearest at 4.40 eV, where ε is −4.0 + 20i along a, −3.1 + 14i along b and 3.6 + 16i along c."]}, "run_times": {"this_property": ["r²SCAN single point with independent-particle optics (6 atoms, 672 k-points, 336-point k-mesh for the optics, 79 bands, k·p interpolation between the k-points): 52 s on 4 vCPUs (AMD EPYC)."]}}